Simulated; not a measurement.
{"formula": "CaAu2F12", "space_group": "P-4m2", "property": "band gap under pressure", "method": {"name": "r²SCAN+rVV10, from cells of slightly less and more volume with the shape and atoms relaxed, at 0 K", "program": "dft", "known_error": "In our tests of r²SCAN on nine mostly stiff crystals without moments, the gap's dE/d ln V was on average 1.0 eV from the measured one and its dE/dP 7 meV per GPa, though a soft crystal's error per GPa can be many times that."}, "notes": ["Its molecules, chains or layers are only weakly bound to one another, so the modulus, and any slope per GPa, is rough.", "The slopes leave out spin–orbit coupling, which can change them.", "The remaining notes are on the crystal's structure and ground state.", "A real form can lie above another if it is made at high pressure or temperature. DFT can also misrank two forms, as r²SCAN puts rutile above anatase, and hcp Co above bcc.", "In our tests on compounds of Rh, Ir, Pd, Pt or Au with oxygen or a halogen, the gap in r²SCAN+rVV10 was typically 30 to 50% narrower than HSE06's, which may itself be too wide."], "caution": "Some of these results are doubtful; see the notes after them.", "structure": {"cell": {"a": 6.015, "c": 6.465}, "sites": [["Ca", "1a", 0, 0, 0], ["Au", "2g", 0, 0.5, 0.2391], ["F", "2g", 0, 0.5, 0.5316], ["F", "2g", 0, 0.5, 0.9435], ["F", "8l", 0.2066, 0.2579, 0.2282]], "relaxed_in": "r²SCAN+rVV10", "starting_structure": "a calculated one from the Materials Project"}, "values": {"gap_slope_with_pressure_meV_per_GPa": -61.9, "gap_slope_with_log_volume_eV": 1.11, "least_direct_gap_slope_with_log_volume_eV": 1.11, "hydrostatic_bulk_modulus_GPa": 17.9}, "ground_state": {"method": "r²SCAN+rVV10", "program": "dft", "energy_above_hull_meV_per_atom": 34, "band_gap_eV": 2.18, "band_gap_with_spin_orbit_eV": 2.08, "magnetic_order": "none"}, "notes_on_the_results": {"notes": ["With 2% less and more volume (steps of 0.02 in ln V), and the shape and atoms relaxed, the pressure changes by +0.40 and −0.32 GPa, which is a bulk modulus of 17.9 GPa. Each 1% of volume changes a by 0.30% and c by 0.41%.", "The r²SCAN+rVV10 gap changes by −23 meV when squeezed and by +22 meV when stretched, so dE/d ln V is 1.11 eV and dE/dP is −61.9 meV per GPa.", "The gap stays direct, so the least direct gap has nearly the same slope.", "A small strain leads to a lower energy, so the structure may be unstable, and these results are for it with its symmetry kept.", "The remaining notes are on the crystal's structure and ground state.", "The crystal lies 34 meV per atom above another structure of this formula, one built by analogy in space group C2."]}, "run_times": {"this_property": ["r²SCAN+rVV10 relaxation in a fixed cell, 7 runs (15 atoms, 144 k-points): from 9 s (1 step) to 15 s (5 steps) on 16 vCPUs, summing to 81 s.", "r²SCAN+rVV10 single point with band energies, 3 runs (15 atoms, 36 k-points, bands at 52 k-points): 7 to 8 s each on 16 vCPUs (AMD EPYC), summing to 23 s.", "Together these used 28 vCPU-minutes."]}}